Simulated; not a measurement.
{"title": "On ZnF₂(101), one Zn atom takes 1 hfac in exchange for the surface's halide", "sort": "ligand exchange", "process": "A model of a step in thermal atomic layer etching. Materials and reagents are varied systematically, so this pair needn't be a known or workable etch.", "surface": "ZnF₂(101). The reacting atom is one of the top Zn atoms, chosen for its low coordination. It starts with 5 F as neighbours, of which no F is terminal.", "notation": "Each energy is that of its equation's right side less the left, so it's negative where energy is released. What isn't in square brackets is a gas. hfac is hexafluoroacetylacetonate.", "series": [{"series": "On fluorides and fluorinated surfaces, a metal atom takes 1 hfac in exchange for the surface's halide", "what_changes": "the surface", "here": "ZnF₂(101)"}, {"series": "On surfaces of ZnF₂, a metal atom takes 1 hfac in exchange for the surface's halide", "what_changes": "the face or the site", "here": "ZnF₂(101)"}, {"series": "On ZnF₂(101), one Zn atom takes 1 of an anionic ligand in exchange for the surface's halide", "what_changes": "the ligand", "here": "hfac"}, {"series": "On ZnF₂(101), one Zn atom takes one hfac after another", "what_changes": "their number", "here": 1}], "method": {"slab": "The slab was cut from the crystal, at r²SCAN+rVV10's lattice, as a stoichiometric and nonpolar one whose ending the learned potential PET-MAD chose. Both its sides were relaxed in r²SCAN+rVV10 before its lowest atoms were held. For this record DFT relaxed all but the 20 held atoms of the slab's 120 (Zn₄₀F₈₀), in a periodic cell of 10.92 by 12.18 Å at 98° (1.32 nm²) that is 30 Å high.", "dft": "Plane-wave PAW DFT in our DFT code, with a cutoff of 570 eV (around which the plane waves fade out), the Γ point alone, Gaussian smearing of 0.02 eV and a dipole correction. Each gas is one molecule in a box, at the same cutoff. Structures were converged on r²SCAN+rVV10's own forces, to 0.03 eV/Å unless a doubt says otherwise, by our optimiser, in which a learned potential only chooses the next point. Each energy is then a single point with a search for lower electronic states, magnetic ones included. The values in HSE06-D3(BJ), rev-vdW-DF2, RPBE and ωB97M-V are such single points on r²SCAN+rVV10's structures, and not those methods' own minima or saddles. RPBE has no dispersion term, so can put a state that dispersion binds, as it does a large adsorbed molecule, far too high.", "search": "Each changed surface was searched with the potential PET-MAD-S 1.6, learned from r²SCAN without spin, with D3(BJ) added, in 192 to 480 relaxations from random starts, short hot dynamics, ligands placed anew and hops of anions. Only forms in which every ligand is whole and bonded to the reacting atom, and no other metal atom has moved by over 1.6 Å, were counted. Those counts include a deeper search, from new starts and with more moves of anions, for the surface without its Zn atom and 2 F. The vacancy was also searched without the limit on moves, which gained 0.1 eV at most. Molecules' shapes and spins were searched with the learned potential OrbMol-v2. DFT relaxed the lowest one or few of each, and its own lowest is given. A lower form may exist.", "crystal": "The bulk crystal is ZnF₂ in the space group P4_2/mnm, relaxed in r²SCAN+rVV10, with a 5×5×7 mesh of k-points."}, "known_errors": ["This sort missed our check against the temperatures at which chlorosilanes and TiCl₄ begin to etch fluoride powders, which tests only an order. Over 17 cases, the energy of an atom's whole removal from one flat face in r²SCAN+rVV10 put 28 of 38 like pairs (74%) in the measured order, where the mark was 75% and chance gives 50%. Those cases rest on seven slabs, and no other ligand or sort of surface was tested.", "A search with twice the effort and another seed led DFT to a form of one of the changed surfaces over 0.1 eV lower in 11 of 46 repeated cases (by up to 1.33 eV). Those repeats were made without any deeper search. On halides, slabs with 1.5 to 2.1 times the atoms changed 12 cases' energies by 0.076 eV on average (2.1% of their mean size), and by at most 0.22. VASP, on the same structures and where it found the same total moments, changed 26 cases' energies by 0.035 eV on average (1.3% of their mean size), and by at most 0.18. A finer k-mesh changed 24 cases' energies by 0.007 eV on average (0.2% of their mean size), and by at most 0.08.", "With two or more ligands on the atom, one search alone can miss a far lower form. ", "Molecules and crystals passed our check of the changes between like cases, against measured or tabulated enthalpies, which include the vibrations that these energies lack. r²SCAN+rVV10's mean errors, with their shares of the enthalpies' mean size, were 0.17 eV (5%) for 19 sublimations of halides, 0.10 eV (9%) for 13 gaseous dimers and adducts, 0.31 eV (33%) for 9 gas reactions that each exchange two to four F for Cl (half of it from InF₃ alone) and 0.33 eV (35%) for 4 reactions that form gaseous acetylacetonates. In the first two groups its values mostly lie above the enthalpies. On r²SCAN+rVV10's structures the four shares were 4, 8, 50 and 52% in HSE06-D3(BJ); 11, 10, 39 and 46% in rev-vdW-DF2; 43, 42, 41 and 53% in RPBE; 4, 5, 35 and 24% in ωB97M-V.", "Energies are electronic ones, extrapolated to no smearing, with no zero-point, thermal or entropy terms and no spin–orbit coupling. They hold for this slab and coverage, and the slab's size wasn't varied for this case.", "These are differences between minima. No barrier was calculated, nor any decomposition of the ligands, and each gas is the one written molecule, though some would condense or form larger ones."], "values": [{"quantity": "energy to take up the last ligand from its acid", "definition": "[the starting surface] + Hhfac → [the surface with 1 hfac on its Zn atom and 1 F fewer] + HF", "eV": {"r²SCAN+rVV10": -0.71, "HSE06-D3(BJ)": -0.51, "rev-vdW-DF2": -0.42, "RPBE": 0.48, "ωB97M-V": -0.64}, "agreement": "The 4 methods with dispersion agree on the sign, and span 0.29 eV, or 41% of r²SCAN+rVV10's value. RPBE, without dispersion, has the opposite sign to r²SCAN+rVV10."}, {"quantity": "energy for the atom to leave with its ligands", "definition": "[the surface with 1 hfac on its Zn atom and 1 F fewer] → [the surface without its Zn atom and 2 F] + ZnF(hfac)", "eV": {"r²SCAN+rVV10": 3.91, "HSE06-D3(BJ)": 3.47, "rev-vdW-DF2": 3.06, "RPBE": 1.34, "ωB97M-V": 3.71}, "agreement": "The 4 methods with dispersion agree on the sign, and span 0.85 eV, or 22% of r²SCAN+rVV10's value. RPBE, without dispersion, has the same sign as r²SCAN+rVV10."}, {"quantity": "energy for the atom to leave as its plain halide", "definition": "[the starting surface] → [the surface without its Zn atom and 2 F] + ZnF₂", "eV": {"r²SCAN+rVV10": 3.72, "HSE06-D3(BJ)": 3.49, "rev-vdW-DF2": 2.99, "RPBE": 2.06, "ωB97M-V": 3.61}, "agreement": "The 4 methods with dispersion agree on the sign, and span 0.73 eV, or 20% of r²SCAN+rVV10's value. RPBE, without dispersion, has the same sign as r²SCAN+rVV10."}, {"quantity": "energy of the whole removal from this site", "definition": "[the starting surface] + Hhfac → [the surface without its Zn atom and 2 F] + ZnF(hfac) + HF", "eV": {"r²SCAN+rVV10": 3.2, "HSE06-D3(BJ)": 2.96, "rev-vdW-DF2": 2.64, "RPBE": 1.82, "ωB97M-V": 3.07}, "agreement": "The 4 methods with dispersion agree on the sign, and span 0.56 eV, or 18% of r²SCAN+rVV10's value. RPBE, without dispersion, has the same sign as r²SCAN+rVV10."}, {"quantity": "energy of the whole removal from the bulk crystal", "definition": "[one Zn atom's share of the bulk crystal] + Hhfac → ZnF(hfac) + HF", "eV": {"r²SCAN+rVV10": 2.33, "HSE06-D3(BJ)": 2.05, "rev-vdW-DF2": 1.81, "RPBE": 1.03, "ωB97M-V": 2.19}, "agreement": "The 4 methods with dispersion agree on the sign, and span 0.52 eV, or 22% of r²SCAN+rVV10's value. RPBE, without dispersion, has the same sign as r²SCAN+rVV10."}], "states": {"about": "All of these are r²SCAN+rVV10's, unless a key names another method. An atom's number is its place in the cell, and a bonded neighbour is any atom within about 1.3 times the sum of the covalent radii. A slab's gap and edges are those of the whole thin slab at its k-points, surface states and underside included, so they aren't the material's own. Where a molecule has no bound empty level, its LUMO is a state of its box. The dipole is the whole cell's, and is positive where its positive end is on top. Numbers differ from state to state. Positions are those of the reacting atom, its ligands and their bonded neighbours, or of the atoms around a vacancy, with the vacuum along +z.", "each": [{"state": "the starting surface", "formula": "Zn₄₀F₈₀", "bonded_neighbours_Å": {"Zn30": "F107 1.92, F105 1.93, F61 2.00, F55 2.03, F82 2.12"}, "bonds_that_tie_it_to_the_surface_Å": {"Zn30": [1.92, 1.93, 2.0, 2.03, 2.12]}, "bader_charges_e": {"Zn30": 1.52}, "gap_eV": {"r²SCAN+rVV10": 3.96, "HSE06-D3(BJ)": 5.72}, "band_edges_from_the_vacuum_eV": {"r²SCAN+rVV10": {"highest_filled": -8.14, "lowest_empty": -4.18}, "HSE06-D3(BJ)": {"highest_filled": -9.4, "lowest_empty": -3.68}}, "dipole_e_Å": 0.01, "positions_Å": "Zn30 4.61 1.11 14.45; F55 6.53 1.00 13.81; F61 3.90 0.89 12.59; F82 4.63 3.14 13.81; F105 2.89 1.53 15.23; F107 4.75 -0.63 15.23"}, {"state": "the surface with 1 hfac on its Zn atom and 1 F fewer", "formula": "Zn₄₀C₅HO₂F₈₅", "other_starts_relaxed_by_dft_lie_higher_by_eV": [0.08, 0.1, 0.11], "bonded_neighbours_Å": {"Zn30": "F106 1.98, F55 2.02, F61 2.03, F82 2.14, O132 2.00, O120 2.14"}, "bonds_that_tie_it_to_the_surface_Å": {"Zn30": [1.98, 2.02, 2.03, 2.14]}, "ligands'_bonds_to_metal_atoms_Å": ["hfac: O120–Zn29 2.06, O120–Zn30 2.14, O132–Zn30 2.00"], "rise_from_its_starting_place_Å": 0.12, "bader_charges_e": {"Zn30": 1.51, "O120": -1.21, "O132": -1.17, "sum over the ligands": -0.71}, "gap_eV": {"r²SCAN+rVV10": 3.43, "HSE06-D3(BJ)": 4.32}, "band_edges_from_the_vacuum_eV": {"r²SCAN+rVV10": {"highest_filled": -7.49, "lowest_empty": -4.06}, "HSE06-D3(BJ)": {"highest_filled": -8.0, "lowest_empty": -3.68}}, "dipole_e_Å": 0.22, "positions_Å": "Zn29 1.32 2.48 14.45; Zn30 4.75 1.19 14.57; F55 6.57 0.95 13.72; F61 3.85 0.91 12.77; F82 4.62 3.19 13.81; F106 4.61 -0.66 15.23; O120 2.86 1.57 15.48; C121 2.74 1.30 16.73; C122 1.33 0.90 17.14; F123 1.11 -0.38 16.72; F124 0.41 1.68 16.52; F125 1.10 0.94 18.44; C126 3.73 1.28 17.69; C127 5.09 1.52 17.40; C128 6.10 1.49 18.56; F129 5.51 1.48 19.77; F130 6.91 2.54 18.51; F131 6.85 0.37 18.46; O132 5.60 1.74 16.29; H133 3.45 1.05 18.71"}, {"state": "Hhfac", "formula": "C₅H₂O₂F₆", "bonded_neighbours_Å": {"H1": "O14 1.01"}, "bader_charges_e": {"H1": 0.65, "O14": -1.16}}, {"state": "HF", "formula": "HF", "bonded_neighbours_Å": {"H1": "F2 0.92"}, "bader_charges_e": {"H1": 0.72, "F2": -0.72}}, {"state": "the surface without its Zn atom and 2 F", "formula": "Zn₃₉F₇₈", "other_starts_relaxed_by_dft_lie_higher_by_eV": [0.2, 0.35], "bonded_neighbours_Å": {"F60": "Zn31 1.90, Zn28 1.94", "F81": "Zn22 1.90, Zn28 1.96", "F54": "Zn8 1.91, Zn6 2.00", "F104": "Zn33 1.97, Zn39 2.03, Zn31 2.29", "Zn31": "F60 1.90, F95 2.02, F59 2.02, F96 2.03, F94 2.06, F104 2.29", "Zn33": "F105 1.86, F97 1.90, F96 1.95, F104 1.97", "Zn29": "F102 1.90, F90 1.92, F89 1.98, F88 2.08, F99 2.19", "Zn39": "F106 1.91, F103 1.95, F67 1.98, F104 2.03, F90 2.12"}, "gap_eV": {"r²SCAN+rVV10": 3.9, "HSE06-D3(BJ)": 5.65}, "dipole_e_Å": 0.29, "positions_Å": "Zn29 0.64 2.45 14.36; Zn31 3.29 -0.78 11.95; Zn33 4.22 -2.62 14.30; Zn39 0.67 -1.41 14.46; F54 7.04 1.15 13.98; F60 3.85 0.88 12.68; F81 4.53 3.41 13.82; F104 2.66 -1.46 14.05"}, {"state": "ZnF(hfac)", "formula": "ZnC₅HO₂F₇", "bonded_neighbours_Å": {"Zn1": "F2 1.74, O15 1.92, O3 1.92"}, "bader_charges_e": {"Zn1": 1.39, "F2": -0.71, "O3": -1.19, "O15": -1.19}, "homo_lumo_gap_eV": {"r²SCAN+rVV10": 3.46, "HSE06-D3(BJ)": 4.43}, "positions_Å": "Zn1 9.95 7.59 11.33; F2 10.49 6.78 12.77; O3 10.42 7.37 9.48; C4 9.91 8.07 8.55; C5 10.46 7.70 7.16; F6 10.28 6.40 6.93; F7 11.77 7.96 7.12; F8 9.86 8.39 6.18; C9 8.95 9.08 8.66; C10 8.42 9.47 9.89; C11 7.38 10.60 9.92; F12 7.11 11.09 8.71; F13 7.82 11.60 10.69; F14 6.24 10.14 10.45; O15 8.69 9.01 11.03; H16 8.62 9.58 7.77"}, {"state": "ZnF₂", "formula": "ZnF₂", "bonded_neighbours_Å": {"Zn1": "F3 1.71, F2 1.71"}, "bader_charges_e": {"Zn1": 1.36, "F3": -0.68}}]}, "run_times": ["r²SCAN+rVV10 relaxation in our DFT code, with the learned potential PET-MAD choosing the steps, 11 runs (117 to 133 atoms): 41 to 222 s each on 16 vCPUs (AMD EPYC, Intel Xeon).", "r²SCAN+rVV10 single point in our DFT code, with a search for lower electronic states, 11 runs (117 to 133 atoms): 66 to 272 s each on 16 vCPUs (AMD EPYC, Intel Xeon, Intel Xeon 6975P-C).", "search for low forms with the learned potential PET-MAD and D3(BJ), 6 runs (117 to 133 atoms): 1,816 to 4,022 s each on 16 vCPUs (AMD EPYC, Intel Xeon).", "rev-vdW-DF2 single point in our DFT code, with a search for lower electronic states, 4 runs (117 to 133 atoms): 72 to 110 s each on 16 vCPUs (AMD EPYC 9755, Intel Xeon).", "RPBE single point in our DFT code, with a search for lower electronic states, 4 runs (117 to 133 atoms): 30 to 46 s each on 16 vCPUs (AMD EPYC).", "HSE06-D3(BJ) single point in our DFT code, with a search for lower electronic states, 4 runs (117 to 133 atoms): 14 to 17 s each on one H100.", "ωB97M-V single point in our DFT code, with a search for lower electronic states, 4 runs (117 to 133 atoms): 27 to 47 s each on one H100.", "search for a molecule's low forms with the learned potential OrbMol-v2, 4 runs (2 to 16 atoms): 10 to 82 s each on 8 vCPUs (AMD EPYC).", "r²SCAN+rVV10 relaxation of a molecule in our DFT code, with the learned potential OrbMol-v2 choosing the steps, 4 runs (2 to 16 atoms): 12 to 58 s each on 16 vCPUs (AMD EPYC).", "r²SCAN+rVV10 single point of a molecule in our DFT code, with a search for lower electronic states, 2 runs (15 to 16 atoms): 29 to 61 s each on 16 vCPUs (AMD EPYC).", "rev-vdW-DF2 single point of a molecule in our DFT code, with a search for lower electronic states, 2 runs (15 to 16 atoms): 20 to 46 s each on 16 vCPUs (AMD EPYC).", "RPBE single point of a molecule in our DFT code, with a search for lower electronic states, 2 runs (15 to 16 atoms): 13 to 30 s each on 16 vCPUs (AMD EPYC).", "HSE06-D3(BJ) single point of a molecule in our DFT code, with a search for lower electronic states, 2 runs (15 to 16 atoms): 17 to 19 s each on one H200.", "ωB97M-V single point of a molecule in our DFT code, with a search for lower electronic states, 2 runs (15 to 16 atoms): 22 to 27 s each on one H200.", "r²SCAN+rVV10 single point of a molecule in our DFT code, with a search for lower electronic states, 2 runs (2 to 3 atoms): 30 to 32 s each on 8 vCPUs (AMD EPYC).", "rev-vdW-DF2 single point of a molecule in our DFT code, with a search for lower electronic states, 2 runs (2 to 3 atoms): 16 to 18 s each on 8 vCPUs (AMD EPYC).", "RPBE single point of a molecule in our DFT code, with a search for lower electronic states, 2 runs (2 to 3 atoms): 9 to 10 s each on 8 vCPUs (AMD EPYC).", "HSE06-D3(BJ) single point of a molecule in our DFT code, with a search for lower electronic states, 2 runs (2 to 3 atoms): 19 to 22 s each on 8 vCPUs (AMD EPYC).", "ωB97M-V single point of a molecule in our DFT code, with a search for lower electronic states, 2 runs (2 to 3 atoms): 60 to 66 s each on 8 vCPUs (AMD EPYC).", "r²SCAN+rVV10 single point of the bulk crystal in our DFT code, with a search for lower electronic states (6 atoms): 3 s on 16 vCPUs (AMD EPYC).", "rev-vdW-DF2 single point of the bulk crystal in our DFT code, with a search for lower electronic states (6 atoms): 4 s on 16 vCPUs (AMD EPYC).", "RPBE single point of the bulk crystal in our DFT code, with a search for lower electronic states (6 atoms): 3 s on 16 vCPUs (AMD EPYC).", "HSE06-D3(BJ) single point of the bulk crystal in our DFT code, with a search for lower electronic states (6 atoms): 47 s on 16 vCPUs (AMD EPYC).", "ωB97M-V single point of the bulk crystal in our DFT code, with a search for lower electronic states (6 atoms): 15 s on one H200."]}